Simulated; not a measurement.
{"formula": "KBr", "space_group": "Fm-3m", "property": "the optical frequencies, with the atoms that move in each", "method": {"name": "lattice dynamics at Γ, starting from the crystal as relaxed in RPBE", "program": "our DFT code", "run_in": "RPBE", "as_run": ["Our DFT code calculated the vibrations at Γ by perturbation theory in RPBE, for the relaxed crystal."], "in_general": "The harmonic frequencies at the zone centre of the primitive cell are calculated in the ground state's own method and magnetic order, for a metal or an insulator. They leave out the longitudinal shift, anharmonicity and the rest of the zone, so they can't show that a crystal is stable. Against 15 or more crystals' measurements, r²SCAN's and HSE06's highest frequency was typically 2 or 3% off, more if soft. Our DFT code gives the force constants, or VASP the forces on displaced atoms, from which our own scripts take them. The scripts impose the crystal's symmetry and the acoustic sum rule, and find the modes."}, "notes": ["Our DFT code calculated the vibrations at Γ by perturbation theory in RPBE, for the relaxed crystal."], "structure": {"cell": {"a": 6.924}, "sites": [["K", "4a", 0, 0, 0], ["Br", "4b", 0.5, 0.5, 0.5]], "relaxed_in": "RPBE", "starting_structure": "a measured one from the Crystallography Open Database"}, "values": {"lowest_optical_vibration_at_Γ_in_cm⁻¹": 83, "highest_vibration_at_Γ_without_the_longitudinal_shift_in_cm⁻¹": 83}, "notes_on_the_results": {"notes": ["Optical vibrations at Γ in cm⁻¹: 83 (×3). Its kinetic energy is 67% K and 33% Br. In a polar crystal these are the transverse frequencies.", "Each element's frequency in cm⁻¹, if one of its atoms moved in every primitive cell, all in step, with the other atoms held, as a root mean square over sites and directions: K 68 and Br 48. The root mean square of all the frequencies at Γ, with the three acoustic ones as zero, is 59 cm⁻¹."]}, "run_times": {"this_calculation": ["Our DFT code, RPBE DFPT Γ-point phonons with their ground state (2 atoms, 5×5×5 k-mesh): 2 s on 4 vCPUs (Intel Xeon)."]}}